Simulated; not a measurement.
{"formula": "YScAl4", "space_group": "F-43m", "property": "surface energy and work function", "of": {"face": "(1 1 0)", "terminations": ["2 Al, with YScAl2 at 1.36 Å beneath it as cut", "YScAl2, with 2 Al at 1.36 Å beneath it as cut"]}, "method": {"name": "r²SCAN on a slab", "program": "dft", "known_error": "In our r²SCAN tests, work functions were 0.2 eV too low on average and up to 0.7 (37 faces of 16 crystals), and five elements' mean surface energies within 21% of measurement; compounds' are untested."}, "notes": ["The surface stress is rough: in our test on one face of a metal, it went from 0.8 to 1.9 N/m with the mesh and the thickness.", "The cut breaks 16.6 Sc–Al (3.20 Å), 16.6 Y–Al (3.20 Å), 14.3 Al–Al (2.72 to 2.73 Å) and 4.8 Y–Sc (3.34 Å) bonds per nm², for the two new faces together.", "The slab's two sides differ, so its energy and stress are their means, and any pair of numbers is in the order of the terminations.", "The slab is bare and stoichiometric. A learned potential (PET-OMat) chose its cut and starting positions, from which r²SCAN relaxed it, with its middle held. A reconstruction may have been missed, and no other thickness was tried."], "values": {"mean_surface_energy_J_per_m2": 1.52, "work_function_eV": [4.41, 3.35], "mean_tensile_surface_stress_averaged_over_directions_N_per_m": 1.1, "outer_atoms_move_out_from_slab_middle_A": [{"Al": -0.11}, {"Sc": -0.28, "Y": -0.03, "Al": -0.05}]}, "structure": {"cell": {"a": 7.712}, "sites": [["Y", "4a", 0, 0, 0], ["Sc", "4c", 0.25, 0.25, 0.25], ["Al", "16e", 0.6248, 0.6248, 0.6248]], "relaxed_in": "r²SCAN", "starting_structure": "a calculated one from the Alexandria database", "slab": {"atoms": 30, "thickness_A": 13.6, "surface_cell": {"a": 5.45, "b": 7.71, "gamma": 90.0}}}, "ground_state": {"method": "r²SCAN", "program": "dft", "energy_above_hull_meV_per_atom": 11, "magnetic_order": "none"}, "notes_on_the_results": {"notes": ["Another cut of this face gives 1.44 J/m²."]}, "run_times": {"this_property": ["The learned potential PET-OMat, first guess at the structure, which DFT may not use (6 atoms): 9 s on 4 vCPUs (AMD EPYC).", "The learned potential PET-OMat, screening and relaxations of candidate slabs, 3 runs (at most 112 atoms): from 41 s (1 face) to 2.0 min (7 faces) on 16 vCPUs (AMD EPYC), summing to 3.4 min.", "r²SCAN relaxation in a fixed cell, 7 runs (cell with vacuum): from 8 s (18 atoms, 49 k-points, 4 steps) to 40 s (48 atoms, 25 k-points, 5 steps) on 16 vCPUs, summing to 3.0 min.", "r²SCAN single point, 8 runs: from 7 s (18 atoms, 100 k-points, cell with vacuum) to 59 s (30 atoms, 80 k-points, cell with vacuum) on 16 vCPUs, summing to 3.6 min.", "r²SCAN single point, 3 runs (6 atoms): from 52 s (1,500 k-points) to 64 s (1,920 k-points) on 4 vCPUs (Intel Xeon), summing to 2.9 min.", "Together these used 2.9 vCPU-hours.", "These runs were for 7 cuts of its faces together."]}}